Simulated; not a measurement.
{"formula": "Li2PuN2", "space_group": "P-3m1", "property": "magnetic ground state among collinear orders", "method": {"name": "r²SCAN", "program": "dft", "known_error": "On compounds of Ce, Yb and the actinides in our tests, it told rightly whether a magnet has a net moment or is an antiferromagnet in 29 of 41, and gave moments to 30 of 43 that have no magnetic order."}, "notes": ["The moments are spins alone, and a site's is that within a sphere whose radius is about 0.4 of its atom's shortest bond.", "The values with spin–orbit coupling rest on a further run, with no atom moved and the spins started along c. All the others leave it out. A small change in an actinide's spin doesn't show that the coupling matters little.", "The polarisation is averaged over about 0.1 eV.", "A partly filled 5f shell has several states in r²SCAN, and a calculation can end in one that is up to 0.1 eV per atom above the lowest, with another gap and another ranking of the magnetic orders. In our tests, r²SCAN's volumes for metals with moments on plutonium ran from 6% too small to 10% too large.", "The moments on plutonium are the spins alone, without the orbital moment, which opposes the spin and is usually as large or larger. The real moments on plutonium, and their order, may be quite different, and in many such metals they vanish.", "r²SCAN can give a metal moments that are too large, or that the real one lacks, and can choose the wrong order."], "caution": "Some of these results are doubtful; see the notes after them.", "structure": {"cell": {"a": 3.498, "c": 5.467}, "sites": [["Li", "2d", "1/3", "2/3", 0.3939], ["Pu", "1a", 0, 0, 0], ["N", "2d", "1/3", "2/3", 0.7728]], "relaxed_in": "r²SCAN", "starting_structure": "a calculated one, made by putting other elements into a structure from the Materials Project or the Crystallography Open Database and relaxing it with the learned potential PET-OMat"}, "values": {"magnetic_order": "ferromagnetic", "kind_of_order_is_decided_in_this_method": true, "net_moment_μB_per_formula_unit": 4.0, "magnetisation_T": 0.8, "site_moments_μB": {"Pu": 3.72, "N": -0.15}, "spin_polarisation_at_fermi_level_percent": 100, "whole_band_gap_of_the_insulating_spin_eV": 2.57, "with_spin_orbit": {"sizes_of_spin_moments_μB": {"Pu": 3.54}, "net_spin_moment_μB_per_formula_unit": 3.85}, "without_it_on_the_same_k_points": {"sizes_of_spin_moments_μB": {"Pu": 3.72}, "net_spin_moment_μB_per_formula_unit": 4.0}, "list_of_orders_from_another_structure_or_filling": [{"order": "parallel spins", "energy_meV_per_magnetic_atom": 0}, {"order": "spins opposed in none of the Pu–Pu pairs at 3.49 Å and all at 5.47 Å", "energy_meV_per_magnetic_atom": 3.2}, {"order": "spins opposed in half of the Pu–Pu pairs at 3.49 Å and none at 5.47 Å", "energy_meV_per_magnetic_atom": 25}, {"order": "spins opposed in all of the Pu–Pu pairs at 3.49 Å and none at 5.47 Å", "energy_meV_per_magnetic_atom": 57}]}, "ground_state": {"method": "r²SCAN", "program": "dft", "energy_above_hull_meV_per_atom": 0}, "notes_on_the_results": {"notes": ["By their coarse meshes of k-points, the list's energies can be several meV off.", "The runs in the list of orders had another structure, spin state or filling of the orbitals than the ground state, so their energies don't measure the coupling of its spins.", "This is the lowest state found from 16 collinear starts. The list's distances and energies, per Pu, are from rougher runs with fewer k-points, on one structure close to the final one. With the two compared states relaxed and with the full k-points, the best other state lies 4.4 meV per Pu higher. The list leaves out further states, from +58 up.", "Parallel spins gain 89 meV per Pu on leaving the crystal's symmetry, under which the electrons share a degenerate level's orbitals equally. That comes from filling some of those orbitals rather than others, together with the distortion, and mostly from the filling if the atoms hardly move.", "Spin–orbit coupling, which the search of orders leaves out, splits an f shell's levels by itself, so the real crystal may gain nothing by distorting.", "A distortion to a lower symmetry strains the crystal by up to 0.8% and shifts atoms by up to 0.03 Å, which is averaged out in the structure that is given. Before that averaging, Pu has 6 N (2 at 2.33 and 4 at 2.39 Å).", "It is a half-metal, with its gap in the minority spin. DFT can miss strong correlation in the 5f bands of plutonium, so the real states at the Fermi level may be quite different.", "The ground state's bands, in r²SCAN, touch or overlap only slightly, and that functional can close a real gap."]}}